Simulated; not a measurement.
{"formula": "TiPd", "space_group": "Pmma", "property": "relaxed structure and ground state", "method": {"name": "r²SCAN", "program": "VASP 6.6.1", "in_general": "The crystal is relaxed with density functional theory in VASP, a plane-wave PAW code, using r²SCAN, a meta-GGA functional, with spin. DFT starts from a learned potential's guess (PET-MAD or PET-OMat) where that lies near the starting structure, and from the starting structure too where the guess goes far. A few collinear magnetic orders are tried wherever a moment survives, and the relaxation keeps the starting symmetry unless such an order lowers it. All this is at 0 K, for perfectly ordered crystals, without zero-point energy, spin–orbit coupling, a Hubbard U or long-range dispersion forces. VASP gives the energies, forces and stresses, and our own optimiser moves the atoms and the cell, with the stress corrected for the finite cutoff."}, "values": {"volume_Å3_per_atom": 15.55, "density_g_per_cm3": 8.24, "formation_energy_eV_per_atom": -0.555, "cohesive_energy_eV_per_atom": 4.94, "band_gap_eV": 0.0, "magnetic_order": "antiferromagnetic", "net_spin_moment_μB_per_formula_unit": 0.0, "largest_atomic_spin_moment_μB": 0.71}, "structure": {"cell": {"a": 4.503, "b": 2.84, "c": 4.862}, "sites": [["Ti", "2e", 0.25, 0, 0.1929], ["Pd", "2f", 0.25, 0.5, 0.6821]], "relaxed_in": "r²SCAN", "starting_structure": "a calculated one from the Materials Project", "before_relaxation": {"space_group": "Pmma", "cell": {"a": 4.57, "b": 2.775, "c": 4.876}, "sites": [["Ti", "2e", 0.25, 0, 0.2025], ["Pd", "2f", 0.25, 0.5, 0.6866]]}}, "notes_on_the_results": {"notes": ["Relaxed TiPd: space group Pmma, 4 atoms in the primitive cell, 15.55 Å³ per atom, 8.24 g/cm³", "Neighbours: Ti has 8 Pd (4 at 2.73, 2 at 2.77 and 2 at 2.86 Å) and 4 Ti (2 at 2.84 and 2 at 2.93 Å) [anticuboctahedron]. Pd has 8 Ti (4 at 2.73, 2 at 2.77 and 2 at 2.86 Å) and 4 Pd (2 at 2.84 and 2 at 2.86 Å) [anticuboctahedron].", "Formation energy: −0.555 eV per atom, from ω-Ti (space group P6/mmm, lower in r²SCAN than its usual form) and fcc Pd (space group Fm-3m, ferromagnetic in r²SCAN, unlike the real metal; the moments lower it by about 10 meV per atom).", "Cohesive energy: 4.94 eV per atom, from free atoms. The elements' own are Ti 4.67, Pd 4.09.", "Magnetism: undecided, since the lowest states are too close to rank with confidence. One has a net moment of 1.0 μB per formula unit, and the results here are for another, which is antiferromagnetic, with no net moment. Spins are parallel out to 2.93 Å, and opposed in all of the Ti–Ti pairs at 3.74 Å and in none at 4.08 Å. The spins form (001) layers 1.9 to 3.0 Å apart, two up and two down. The moments within atomic spheres, whose radii are about 0.4 of each atom's shortest bond and so grow with it, are Ti ±0.71 μB.", "This is the lowest state found from 14 collinear starts. On the structure relaxed from parallel spins, rougher runs with fewer k-points give the states these energies in meV per Ti, by the share of Ti–Ti pairs that are opposed: this order (none at 2.84 Å, none at 2.92 Å, all at 3.75 Å and all at 4.85 Å), −0.9; parallel, 0; half at 2.84 Å, none at 2.92 Å, none at 3.75 Å and none at 4.85 Å, +4.5; none at 2.84 Å, half at 2.92 Å, half at 3.75 Å and all at 4.85 Å (0.6 μB on Ti), +37; all at 2.84 Å, none at 2.92 Å, all at 3.75 Å and all at 4.85 Å (0.5 μB on Ti), +40. With each relaxed and with the full k-points, this state lies 1.5 meV per Ti below parallel spins. The list leaves out further states, from +37 up.", "Band gap (r²SCAN): none, so it is a metal. The density of states at the Fermi level, averaged over about 0.1 eV, is 0.90 per eV per atom."]}, "run_times": {"this_calculation": ["VASP, r²SCAN single point, 13 runs (light settings): from 45 s (4 atoms, 400 k-points) to 11 min (8 atoms, 192 k-points, spin-polarised) on 4 vCPUs, summing to 67 min.", "VASP, r²SCAN single point, 8 runs (spin-polarised): from 4.3 min (8 atoms, 192 k-points, light settings) to 62 min (16 atoms, 432 k-points) on 16 vCPUs, summing to 2.8 h.", "The learned potential PET-OMat, finite-difference Hessian to precondition DFT's relaxation, 9 runs: from 7 s (4 atoms) to 12 s (16 atoms) on 4 vCPUs, summing to 75 s.", "VASP, r²SCAN relaxation, 6 runs: from 2.9 min (4 atoms, 1,728 k-points, 2 steps) to 30 min (16 atoms, 80 k-points, spin-polarised, 4 steps) on 16 vCPUs, summing to 91 min.", "VASP, r²SCAN relaxation (4 atoms, 320 k-points, 4 steps): 3.1 min on 4 vCPUs (AMD EPYC).", "VASP, r²SCAN relaxation, 2 runs (spin-polarised, 2 steps): 17 min (8 atoms, 864 k-points) and 34 min (16 atoms, 432 k-points) on 32 vCPUs (Intel Xeon).", "VASP, r²SCAN single point with band energies (8 atoms, 864 k-points, bands at 179 k-points, spin-polarised): 26 min on 16 vCPUs (AMD EPYC).", "Together these used 107 vCPU-hours."]}}